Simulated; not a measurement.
{"material": "amorphous As₂₆Ge₁₅Te₅₉", "family": "chalcogenide glasses", "design": {"Ge": 15, "As": 26, "Sb": 0, "Si": 0, "Ga": 0, "chalcogens": {"Te": 100}}, "nominal_atomic_percent": {"As": 26, "Ge": 15, "Te": 59.0}, "method": "A learned potential (a NEP fitted to r²SCAN-D3) cooled 16 melts of about 400 atoms from 1400 K at 0.5 K/ps in LAMMPS. The melts were cooled under 0.1 GPa, which was then released. The densities and neighbours are the potential's, at 300 K, over the 16 that stayed amorphous. The mean coordination counts an atom's neighbours, which lie within 1.18 times the sum of the covalent radii. The neighbours are counted in the same way. The rest are means over small cells, which the potential quenched faster. r²SCAN-D3 in the DFT code relaxed the atoms without spin, in a cell whose volume the potential had set, and HSE06 was run on the result. A gap lies between a cell's highest filled and lowest empty levels at Γ. The gap without tail states leaves about four orbitals per hundred atoms out of each band. The formation energy is from the elements' crystals, with no correction. The quench is many orders of magnitude faster than any real melt's, and the glass has no hydrogen or pores, so a deposited film may be denser or lighter. This composition may crystallise or unmix when it is really melted. In tests r²SCAN-D3 lowered the potential's resting cells by 20 to 75 meV/atom, so the potential's structures are approximate.", "check_against_measurements": {"summary": "This method's density was compared with 44 bulk chalcogenide glasses. It was 5% low on average and 12% low at worst, and a change between any two was off by 4.4% (root mean square). Between like glasses of one series it did no better than keeping the volume of an atom constant. The error follows the composition, for a reason that is unchecked. Ge–As–Se glasses with at most 25% Ge and at least 60% Se were 6 to 10% too light and GeS₂ 12%, while selenides with 33 to 40% Ge were within 2%, glasses with Ga within about 3%, and tellurides 0 to 5% too light. The number density is the same quantity over the known mean mass, so it has the same errors. No deposited film was compared, and nor was any gap, formation energy or coordination number.", "properties": {"density": {"bar": "met", "least_change_taken_as_resolved": "13%"}, "number density": {"bar": "met", "least_change_taken_as_resolved": "13%"}}}, "density_g_per_cm3": {"mean": 5.241, "standard_error": 0.009}, "atoms_per_nm3": {"mean": 29.871, "standard_error": 0.049}, "mean_coordination": {"mean": 2.667, "standard_error": 0.005}, "formation_energy_ev_per_atom": {"mean": 0.077, "standard_error": 0.001}, "r2scan_gap_ev": {"mean": 0.427, "standard_error": 0.06}, "r2scan_gap_without_tail_states_ev": {"mean": 1.05, "standard_error": 0.026}, "hse06_gap_ev": {"mean": 0.677, "standard_error": 0.076}, "hse06_gap_without_tail_states_ev": {"mean": 1.395, "standard_error": 0.023}, "each_glass_density_g_per_cm3": [5.257, 5.213, 5.214, 5.259, 5.194, 5.253, 5.302, 5.289, 5.257, 5.22, 5.259, 5.216, 5.24, 5.186, 5.213, 5.282], "neighbours": {"As": {"As": {"number": 1.043, "distance_angstrom": 2.517}, "Ge": {"number": 0.413, "distance_angstrom": 2.498}, "Te": {"number": 1.586, "distance_angstrom": 2.671}}, "Ge": {"As": {"number": 0.716, "distance_angstrom": 2.498}, "Ge": {"number": 0.119, "distance_angstrom": 2.538}, "Te": {"number": 3.123, "distance_angstrom": 2.652}}, "Te": {"As": {"number": 0.699, "distance_angstrom": 2.671}, "Ge": {"number": 0.794, "distance_angstrom": 2.652}, "Te": {"number": 0.682, "distance_angstrom": 2.895}}}, "small_cells": {"asked": 6, "relaxed": 6, "with_hse06": 6, "whose_relaxation_ended_early": 0, "with_crystalline_order": 0}, "run_times": ["a learned potential's quench at 0.5 K/ps in LAMMPS, 4 melts to a run, 4 runs (400 atoms): 5,879 to 6,152 s each on 4 vCPUs (AMD EPYC).", "a learned potential's quench of 6 small cells in LAMMPS (78 atoms): 169 s on 4 vCPUs (AMD EPYC).", "r²SCAN-D3 relaxation, 6 runs (78 to 83 atoms): 156 to 1,014 s each on 16 vCPUs (Intel Xeon).", "r²SCAN-D3 single point, 6 runs (78 to 83 atoms): 14 to 27 s each on 16 vCPUs (Intel Xeon).", "HSE06 single point, 6 runs (78 to 83 atoms): 45 to 103 s each on 16 vCPUs (Intel Xeon)."]}